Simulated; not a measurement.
{"film": "amorphous In–Zn oxide (In:Zn = 1:2)", "defect": "two H in an oxygen vacancy", "method": "Plane-wave PAW DFT in VASP 6.6.1, with the potentials In_d, Ga_d_GW, Zn, O and H, at 450 eV, in a periodic amorphous cell of about 72 metal atoms, made self-consistent at the one k-point (¼, ¼, ¼). Each run begins with a rough one in PBEsol, which in a charged cell gives a BRMIX warning, as it starts from neutral atoms. Every run is a single point at a structure that r²SCAN relaxed in our DFT code, in a cell that a learned potential had quenched. A defect's structure is a minimum from a search about one site. It needn't be the lowest there, nor its charge the stable one. The cell has one defect for about 100 O, and a uniform background cancels any charge. Its O are matched to the perfect film's by the least movement, which also names any vacant site, and a distance from the defect is from the nearest of that site and its H. r²SCAN and LAK are meta-GGAs, and HSE06 is a screened hybrid. A quadrupole coupling, as NMR sees it, is C_Q = eQV_zz/h, where V_zz is the largest principal value in size of the electric field gradient at the nucleus, with the atoms at rest and no spin. η is that tensor's asymmetry, from 0 to 1, and near 1 the sign of C_Q means little. Q is 2.85783 for ²H, −25.58 for ¹⁷O, 772 for ¹¹⁵In, 107 for ⁷¹Ga and 122 for ⁶⁷Zn, in mb (Pyykkö, Mol. Phys. 116, 1328, 2018), the last good to 8%. The cores are frozen, so their polarisation is left out. The atoms described are any H, any hydroxyl's O, the nearest metal to any H on metal and, where electrons are trapped, the nearby metal or pair of metals whose spheres gain most s electrons in r²SCAN. Beside an H, those must also match the metals that hold the electrons in our DFT code. If that leaves no O or no metal, the most changed one is added, which is that within 4 Å whose 1s level the defect moves most, up or down. In, Ga and Zn count as bonded to O within 2.65, 2.35 and 2.5 Å, and to H within 2.45, 2.2 and 2.25, and H to O within 1.3.", "film's_making": "The film is modelled by 7 cubic, periodic and stoichiometric cells of 156 atoms, with no surface and no hydrogen of their own. A learned potential cooled each from a melt, at 10 K/ps from 1,900 to 700 K, at no pressure. 1 more of this film's cells was dropped for beginning to crystallise. r²SCAN relaxed the cells to zero pressure, though a cube keeps a shear stress of about 1 GPa, and aged them: it put a vacancy (neutral, and +2) or a proton at each O, or a hydride beside each metal atom, relaxed, undid that and relaxed again, and kept any form that was over 0.04 eV lower with no O–O or metal–metal bond. A wider search can still find lower ones. A sputtered or ALD film isn't made so, and its structure may differ.", "known_errors": "Against PySCF's r²SCAN with all electrons in 11 small molecules, the gradients at In, Ga and Zn were on average 10 to 12% too small with the usual potentials, and 2 to 4% with semicore ones, which free the next s and p shells. With either they were about 4% too small at O, and 3% too large at H. In four cells of amorphous InGaZnO₄, semicore potentials raised In's by 10%, Ga's by 9% and Zn's by 4%. No value here is corrected for that. In five defects' cells with the usual potentials, a cutoff of 600 eV or four k-points moved an element's in r²SCAN by under 1% on average. No larger cell was tried, and no second code has repeated a film.", "lab_check": "Against seven measured couplings of Zn, Ga and O in crystalline oxides and hydroxides, r²SCAN's median miss was 20%, which misses our bar of 15%, LAK's 20% and HSE06's 18%. r²SCAN's were 20 to 26% too small at three Ga, 43% at the one Zn, and up to 17% too large at three O. With semicore potentials, which we tried afterwards, its median miss was 18%. We found none at In or H, or in a film.", "series": "Quadrupole couplings: pairs of H in oxygen vacancies in amorphous In–Zn oxide (In:Zn = 1:2)", "cell": {"name": "cell 3, site 97", "atoms_with_no_defect": "In24 Zn48 O84", "side_Å": 12.44, "film's_density_g/cm³": 6.17}, "charge": "0", "hydrogen_is": "two H on metals", "metals_about_the_vacant_site_in_the_perfect_film": "In2Zn2", "atoms_within_4_Å_of_the_defect_or_described_below,_by_their_numbers_in_this_cell,_xyz_in_Å": "the vacant site: 0.32 -0.25 -0.29; H 155: 0.00 0.00 0.00; H 156: -0.16 -0.05 -3.89; Zn 30: -0.02 1.36 -4.79; Zn 69: -1.70 -0.62 -4.43; In 21: -0.52 1.55 -0.90; Zn 59: -0.47 -1.02 1.57; Zn 28: -1.51 -1.40 -1.40; O 139: 1.50 -1.66 1.35; O 126: 2.02 0.72 -5.07; O 110: -2.39 1.24 -4.69; O 119: -2.06 0.42 -1.75; In 12: 2.99 -0.79 0.10; O 118: -1.82 -2.04 0.44; O 103: -0.20 2.72 0.86; O 128: -0.09 -2.80 -1.55; O 116: -2.27 -2.03 -3.18; O 115: -1.25 0.47 2.70; Zn 55: 1.17 -3.12 0.15; Zn 42: 2.49 1.26 -3.18; O 78: 1.31 2.17 -1.84; O 121: 2.88 1.28 0.75; O 133: -1.61 -1.55 6.18; O 106: -0.30 1.43 5.68; In 17: 2.20 -1.29 -5.80; O 141: 0.11 -3.34 -4.39; O 148: 3.30 0.10 -1.82; O 73: 2.66 -2.63 -1.00; O 74: 0.23 3.27 -4.63; In 5: 1.56 -2.98 -2.84; Zn 24: -0.46 2.29 2.79; In 11: 1.83 3.19 0.29; O 138: 2.92 -2.19 -4.10; In 20: -2.99 2.33 -3.00; Zn 37: -3.74 0.30 -0.76; O 108: -0.16 -2.07 3.35", "about_this_form": ["The perfect film here is a lower form of the cell, to which the search for this defect led.", "The film doesn't go back once this defect is undone, so its changes include a lasting rearrangement."], "nuclei": [{"nucleus": "²H of atom 155", "is": "an H on metal", "neighbours_(and_how_many_O_each_metal_has)": "In at 1.87 Å (4 O), Zn at 1.93 Å (4 O); nearest O at 2.61 and 2.73 Å", "C_Q_MHz": {"r²SCAN": 0.046, "LAK": 0.049, "HSE06": 0.048}, "η": {"r²SCAN": 0.09, "LAK": 0.08, "HSE06": 0.1}}, {"nucleus": "²H of atom 156", "is": "an H on metal", "neighbours_(and_how_many_O_each_metal_has)": "Zn at 1.68 Å (4 O), Zn at 1.73 Å (3 O); nearest O at 2.60 and 2.70 Å", "C_Q_MHz": {"r²SCAN": -0.039, "LAK": -0.04, "HSE06": -0.041}, "η": {"r²SCAN": 0.8, "LAK": 0.8, "HSE06": 0.79}}, {"nucleus": "¹⁷O of atom 110", "is": "the most changed O within 4 Å", "neighbours_(and_how_many_O_each_metal_has)": "Zn at 2.00 Å (3 O), In at 2.11 Å (6 O), In at 2.20 Å (6 O), Zn at 2.38 Å (4 O)", "from_the_defect_Å": 2.7, "in_the_perfect_film": "Zn at 1.93 Å (4 O), Zn at 2.06 Å (4 O), In at 2.18 Å (6 O), In at 2.40 Å (6 O)", "moved_from_there_Å": 0.23, "in_the_perfect_film_in_r²SCAN": {"C_Q_MHz": 2.99, "η": 0.78}, "C_Q_MHz": {"r²SCAN": -2.39, "LAK": -2.32, "HSE06": -2.49}, "η": {"r²SCAN": 0.7, "LAK": 0.65, "HSE06": 0.76}}, {"nucleus": "¹¹⁵In of atom 21", "is": "the nearest metal to an H on metal", "neighbours": "O at 2.08, 2.14, 2.15 and 2.18 Å; H at 1.87 Å; nearest metal In at 3.10 Å", "from_the_defect_Å": 1.87, "in_the_perfect_film": "O at 2.07, 2.11, 2.12, 2.13 and 2.24 Å; nearest metal Zn at 3.00 Å", "moved_from_there_Å": 0.04, "in_the_perfect_film_in_r²SCAN": {"C_Q_MHz": 195, "η": 0.68}, "C_Q_MHz": {"r²SCAN": 262, "LAK": 259, "HSE06": 277}, "η": {"r²SCAN": 0.21, "LAK": 0.21, "HSE06": 0.21}}, {"nucleus": "⁶⁷Zn of atom 30", "is": "the nearest metal to an H on metal", "neighbours": "O at 1.93, 1.99, 2.15 and 2.38 Å; H at 1.68 Å; nearest metal Zn at 2.62 Å", "from_the_defect_Å": 1.68, "in_the_perfect_film": "O at 1.93, 1.93, 2.00 and 2.06 Å; nearest metal Zn at 2.76 Å", "moved_from_there_Å": 0.24, "in_the_perfect_film_in_r²SCAN": {"C_Q_MHz": 14.0, "η": 0.97}, "C_Q_MHz": {"r²SCAN": -19.3, "LAK": -19.8, "HSE06": -20.7}, "η": {"r²SCAN": 0.43, "LAK": 0.43, "HSE06": 0.43}}], "other_atoms_within_4_Å": {"columns": "the atom (and its neighbours), its distance from the defect in Å, C_Q in MHz in the perfect film in r²SCAN, the same here in r²SCAN, LAK and HSE06, and η here in r²SCAN", "rows": ["Zn 69 (3 O and 1 H, was 4 O) 1.73 37.0 -15.5 -15.7 -16.0 0.36", "Zn 59 (4 O and 1 H, was 5 O) 1.93 -10.5 9.9 10.0 10.0 0.26", "Zn 28 (4 O, was 5 O) 2.43 16.1 32.9 33.6 33.2 0.38", "O 139 (In2Zn2) 2.46 2.01 1.14 -1.02 1.33 0.96", "O 126 (In2Zn2, was InZn2) 2.60 4.34 2.63 2.56 2.75 0.84", "O 119 (In2Zn2) 2.73 -1.69 2.16 1.99 2.26 0.71", "In 12 (5 O, was 6 O) 2.75 261 186 184 195 0.53", "O 118 (InZn3) 2.77 -0.93 -1.17 -1.19 -1.12 0.62", "O 103 (In2Zn2) 2.86 2.16 1.92 1.87 2.03 0.90", "O 128 (In2Zn2, was In2Zn3) 2.87 1.79 1.63 1.49 1.78 0.76", "O 116 (InZn3) 2.98 -2.64 -2.31 -2.25 -2.42 0.44", "O 115 (In2Zn2) 3.01 -1.13 1.16 1.15 1.14 0.77", "Zn 55 (4 O) 3.03 41.2 31.6 32.1 32.3 0.72", "Zn 42 (4 O) 3.04 -14.9 -16.1 -16.5 -16.7 1.00", "O 78 (In3Zn) 3.05 -2.32 -2.80 -2.67 -2.87 0.41", "O 121 (In2Zn2) 3.16 2.67 3.20 2.89 3.41 0.48", "O 133 (In3Zn) 3.16 2.47 2.18 2.05 2.27 0.91", "O 106 (In2Zn2) 3.23 2.39 2.02 1.92 2.15 0.64", "In 17 (5 O) 3.28 302 293 290 311 0.54", "O 141 (In3) 3.34 5.02 5.17 4.81 5.43 0.85", "O 148 (InZn3) 3.37 2.66 3.39 3.10 3.58 0.27", "O 73 (In2Zn2, was In2Zn3) 3.41 1.89 1.71 1.64 1.79 0.37", "O 74 (InZn2) 3.42 4.81 4.79 4.48 5.00 0.17", "In 5 (5 O) 3.56 263 -229 -227 -243 0.90", "Zn 24 (4 O) 3.64 13.2 12.1 12.3 -12.4 0.99", "In 11 (6 O) 3.69 234 194 193 -205 0.99", "O 138 (In2Zn) 3.76 2.54 3.29 2.94 3.56 0.77", "In 20 (6 O) 3.81 161 -184 -182 -195 0.69", "Zn 37 (4 O) 3.83 -18.2 -16.0 -16.2 -16.6 0.88", "O 108 (In2Zn2) 3.95 -1.74 1.38 1.28 1.53 0.63"]}, "run_times": ["r²SCAN ground state, with core levels and field gradients, in VASP, 2 runs (156 to 157 atoms): 544 to 563 s each on 16 vCPUs (AMD EPYC, Intel Xeon).", "LAK ground state, with core levels and field gradients, in VASP (157 atoms): 529 s on 16 vCPUs (Intel Xeon).", "HSE06 ground state, with core levels and field gradients, in VASP (157 atoms): 1,512 s on 16 vCPUs (Intel Xeon)."]}